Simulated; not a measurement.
{"material": "A free film of polar orthorhombic (Pca2₁) Hf0.5Zr0.5O2 with (001) faces, 6 layers of cations thick, in a 1×2 cell, at its crystal's own lattice, with 2 × (OH⁻ added on the polarisation's positive face and H⁺ added on its negative one) in the cell, doped with 1 × (1 Ge for Hf) in the cell", "series": ["A free film of a compound in the phase polar orthorhombic (Pca2₁) with (001) faces, 6 layers of cations thick, in a 1×2 cell, at its crystal's own lattice, with 2 × (OH⁻ added on the polarisation's positive face and H⁺ added on its negative one) in the cell, doped with 1 × (1 Ge for the host's cation) in the cell. What changes is the compound.", "A free film of Hf0.5Zr0.5O2, 6 layers of cations thick, with 4 in each, at its crystal's own lattice, doped with 1 × (1 Ge for Hf) in the cell. What changes is the phase and its face.", "A free film of polar orthorhombic (Pca2₁) Hf0.5Zr0.5O2 with (001) faces, 6 layers of cations thick, in a 1×2 cell, at its crystal's own lattice, with 2 × (OH⁻ added on the polarisation's positive face and H⁺ added on its negative one) in the cell, doped with 1 × (a dopant's neutral group) in the cell. What changes is the dopant."], "method": "Plane-wave PAW DFT in VASP 6.6.1, with static nuclei and a 600 eV cutoff, on a neutral periodic film of Zr12Hf11GeO50H4 with 14 Å of vacuum and a dipole correction. It was cut from the crystal's r²SCAN+rVV10 structure (indexed on a cell of 5.249, 5.038 and 5.061 Å at 90.0°, 90.0° and 90.0°), with a face of 5.038 × 10.498 Å at 90.0°. Hf and Zr fill alternate planes, which cross the film. Energies are on a 2×1 k-mesh that is shifted off Γ. Levels are on a 2×1 one with Γ, which can miss a band's edge, and so are HSE06's energies, as differences from r²SCAN+rVV10's. One-shot HSE06 is HSE06's energy and levels on r²SCAN+rVV10's orbitals, without self-consistency. There is no vibrational energy, substrate or electrode. The cell has 24 cation sites, 4 in each layer, so the dopants aren't dilute. At each depth the learned potential PET-MAD, with an electrostatic term of ours, searched their sites and surroundings, from the undoped film's r²SCAN+rVV10 structure. The dopants stay in the named layers of cations, or for an anion beside them, and anything that only balances their charge may lie about a layer further. The middle is only 2 layers under a face's, so it isn't the bulk. It is both central layers, which dopants may share, so the sign of the vacuum's step there can depend on which the search took. The faces' water and hydroxyls start as in the undoped film. Their protons may move, and their O may be replaced or taken, but they weren't otherwise searched again. A vacancy is the undoped film's site that ends empty, so one at an adsorbed water's or hydroxyl's place means that this has filled the vacancy in the lattice. A dopant may also take a Zr's place, and that Zr then takes a nearby Hf's in its layer. r²SCAN+rVV10 relaxed the lowest few, with every atom free and steps from PET-MAD, and the other functionals' values are single points on the lowest that keeps the phase, or failing that the lowest. For the solution energy the undoped film takes up 1 cation of rutile GeO2 and gives off 1 cation of monoclinic HfO2. By our own mark, a doped film keeps its phase if the bonds of the half of its cations that lie furthest from the dopants are, as vectors, within 0.16 Å of the undoped film's on average.", "known_errors": ["r²SCAN+rVV10's segregation energies, against 4 estimated from annealed surfaces (Y in ZrO2 and Al2O3, Ca in MgO and Mg in Al2O3): 143% off on average (our mark is 50%), and 3 are too large in size; 4 of 4 have the right sign. This missed our marks. Their trends across dopants, and the solution energies, are unchecked.", "The crystals' ionisation energies in HSE06, one-shot or self-consistent, against 9 from photoemission on oxides and GaN: 7% off on average (our mark is 10%), and 3 are too large in size; the changes between them are 71% off (mark 50%), and 24 of 27 go the right way. This missed our marks.", "A search with twice the effort, from another seed, found a lower form, by over 0.05 eV a cell, in 3 of 35 of the dopants' depths that keep their phase. The largest gain was 1.05 eV a cell, or 70% of their mean solution energy.", "With hydrogen on the faces, the levels depend on which of several nearly tied arrangements is lowest. In 33 of our first 94 watered films with several forms, those within 0.1 eV of each other differed by over 0.5 eV in the vacuum's step, and by up to 1.9 eV, or 30% of an ionisation energy.", "In PBEsol, Quantum ESPRESSO's energies for each area differ from VASP's by 1.1% on average, in 82 of our bare films.", "On average over the 306 of our bare Hf0.5Zr0.5O2 films that had both, one-shot HSE06 differs from self-consistent HSE06 by 0.2% in the energy for each area, +0.05 eV (+0.6%) in the ionisation energy and +0.13 eV (+2.4%) in the gap.", "A dopant's own empty level may be further off. One-shot gaps are wider than self-consistent ones by 10% in TiO2, 32% in CeO2, and within 5% of them in our other compounds that had both.", "A doped film often has several nearly tied forms, and which is lowest can change the vacuum's step by 1 eV, or as much as its whole size."], "doubts": ["Some of these results are doubtful; see the notes after them."], "thickness_at_the_crystal's_density_nm": 1.52, "the_polarisation's_positive_face": "bottom", "segregation_energy_eV_per_Ge": {"about": "The film's energy with the dopants there, over that with them in its middle.", "in the bottom layer": {"r²SCAN+rVV10": -1.209, "r²SCAN": -1.133, "PBEsol": -1.064, "LDA": -1.133, "one-shot HSE06": -1.061, "methods_agree_on_the_sign": "yes"}}, "about_the_edges": "Against the vacuum beside each face. The film's own edges are its last filled and first empty levels, wherever in the film they lie.", "the_undoped_film's_own_edges_eV": {"r²SCAN+rVV10": {"top": {"ionisation_energy": 5.89, "electron_affinity": 1.69}, "bottom": {"ionisation_energy": 6.86, "electron_affinity": 2.65}, "gap": 4.21}, "one-shot HSE06": {"top": {"ionisation_energy": 6.64, "electron_affinity": 1.31}, "bottom": {"ionisation_energy": 7.61, "electron_affinity": 2.27}, "gap": 5.33}}, "about_the_sites": "Coordinations are Hoppe's effective ones, with their weighted bond lengths, and charges are Bader's.", "with_the_dopants": {"in the top layer": {"search": "PET-MAD relaxed 414 starts, of which 0 left the phase, and r²SCAN+rVV10 relaxed 2. Of PET-MAD's starts, 6 came from the forms that like dopants or hosts take. The others ended +0.00 eV from this one.", "r²SCAN+rVV10_change_in_the_bonds_far_from_them_A": 0.01, "that_change_in_each_layer_from_the_top_A": [0.64, 0.3, 0.06, 0.02, 0.01, 0.01], "solution_energy_eV_per_Ge": {"r²SCAN+rVV10": -0.434, "r²SCAN": -0.599, "PBEsol": -0.661, "LDA": -0.414, "one-shot HSE06": -0.878, "methods_agree_on_the_sign": "yes"}, "change_from_the_undoped_film_in_the_top's_vacuum_over_the_bottom's_eV": {"r²SCAN+rVV10": 1.29, "r²SCAN": 1.3, "PBEsol": 1.25, "LDA": 1.26}, "the_film's_own_edges_eV": {"r²SCAN+rVV10": {"bottom": {"ionisation_energy": 6.79, "electron_affinity": 2.64}, "gap": 4.15}, "one-shot HSE06": {"bottom": {"ionisation_energy": 7.56, "electron_affinity": 2.19}, "gap": 5.36}}, "r²SCAN+rVV10_sites": [{"what": "Ge", "depth_under_the_top_layer_A": -0.71, "coordination": 4.0, "bond_A": 1.762, "bader_charge_e": 2.45}]}, "in the middle": {"search": "PET-MAD relaxed 184 starts, of which 0 left the phase, and r²SCAN+rVV10 relaxed 3. Of PET-MAD's starts, 10 came from the forms that like dopants or hosts take. The others ended +0.00 and +0.05 eV from this one.", "r²SCAN+rVV10_change_in_the_bonds_far_from_them_A": 0.04, "that_change_in_each_layer_from_the_top_A": [0.06, 0.1, 0.23, 0.12, 0.04, 0.03], "solution_energy_eV_per_Ge": {"r²SCAN+rVV10": 0.8, "r²SCAN": 0.723, "PBEsol": 0.649, "LDA": 0.774, "one-shot HSE06": 0.7, "methods_agree_on_the_sign": "yes"}, "change_from_the_undoped_film_in_the_top's_vacuum_over_the_bottom's_eV": {"r²SCAN+rVV10": -0.47, "r²SCAN": -0.47, "PBEsol": -0.44, "LDA": -0.44}, "the_film's_own_edges_eV": {"r²SCAN+rVV10": {"top": {"ionisation_energy": 5.49, "electron_affinity": 1.72}, "bottom": {"ionisation_energy": 6.93, "electron_affinity": 3.16}, "gap": 3.77}, "one-shot HSE06": {"top": {"ionisation_energy": 6.25, "electron_affinity": 1.36}, "bottom": {"ionisation_energy": 7.69, "electron_affinity": 2.8}, "gap": 4.89}}, "r²SCAN+rVV10_sites": [{"what": "Ge", "depth_under_the_top_layer_A": 5.02, "coordination": 4.7, "bond_A": 1.864, "bader_charge_e": 2.47}]}, "in the bottom layer": {"search": "PET-MAD relaxed 352 starts, of which 0 left the phase, and r²SCAN+rVV10 relaxed 1. Of PET-MAD's starts, 4 came from the forms that like dopants or hosts take.", "r²SCAN+rVV10_change_in_the_bonds_far_from_them_A": 0.0, "that_change_in_each_layer_from_the_top_A": [0.0, 0.0, 0.01, 0.02, 0.07, 0.15], "solution_energy_eV_per_Ge": {"r²SCAN+rVV10": -0.409, "r²SCAN": -0.41, "PBEsol": -0.416, "LDA": -0.359, "one-shot HSE06": -0.361, "methods_agree_on_the_sign": "yes"}, "change_from_the_undoped_film_in_the_top's_vacuum_over_the_bottom's_eV": {"r²SCAN+rVV10": 0.05, "r²SCAN": 0.05, "PBEsol": 0.04, "LDA": 0.04}, "the_film's_own_edges_eV": {"r²SCAN+rVV10": {"top": {"ionisation_energy": 5.94, "electron_affinity": 1.79}, "bottom": {"ionisation_energy": 6.85, "electron_affinity": 2.7}, "gap": 4.15}, "one-shot HSE06": {"top": {"ionisation_energy": 6.7, "electron_affinity": 1.39}, "bottom": {"ionisation_energy": 7.61, "electron_affinity": 2.3}, "gap": 5.31}}, "r²SCAN+rVV10_sites": [{"what": "Ge", "depth_under_the_top_layer_A": 12.16, "coordination": 4.7, "bond_A": 1.846, "bader_charge_e": 2.43}]}}, "r²SCAN+rVV10_structure_with_the_dopants_in_the_top_layer": {"cell_A": [[5.038, 0.0, 0.0], [-0.003, 10.498, 0.0], [0.0, 0.0, 30.5]], "fractional_positions": {"H": "0.5147 0.1486 0.7700; 0.5551 0.4491 0.7555; 0.6639 0.4631 0.2425; 0.2740 0.1869 0.2300", "O": "0.1724 0.3725 0.7528; 0.6598 0.5216 0.7462; 0.5240 0.1528 0.7385; 0.5774 0.8830 0.7376; 0.1064 0.6558 0.7345; 0.0812 0.9175 0.6796; 0.9394 0.1777 0.6768; 0.0442 0.4462 0.6749; 0.4566 0.1112 0.6582; 0.5042 0.3593 0.6571; 0.4516 0.6403 0.6562; 0.5713 0.8779 0.6531; 0.0618 0.3228 0.5946; 0.9201 0.5726 0.5941; 0.0616 0.8194 0.5938; 0.9185 0.0668 0.5937; 0.4484 0.1356 0.5754; 0.5307 0.3893 0.5754; 0.4400 0.6332 0.5719; 0.5199 0.8864 0.5718; 0.9057 0.1910 0.5125; 0.8997 0.6906 0.5118; 0.0600 0.4422 0.5115; 0.0559 0.9404 0.5100; 0.5257 0.3735 0.4923; 0.4400 0.1212 0.4920; 0.4431 0.6225 0.4898; 0.5268 0.8746 0.4895; 0.0641 0.3176 0.4325; 0.0767 0.8143 0.4300; 0.9052 0.0663 0.4294; 0.9028 0.5661 0.4290; 0.5204 0.3879 0.4097; 0.4373 0.1327 0.4093; 0.4416 0.6352 0.4059; 0.5358 0.8862 0.4053; 0.8742 0.2048 0.3541; 0.0660 0.9423 0.3514; 0.9077 0.6935 0.3500; 0.0553 0.4480 0.3497; 0.4112 0.1306 0.3279; 0.5113 0.3748 0.3275; 0.5274 0.8818 0.3199; 0.4469 0.6249 0.3189; 0.8485 0.0620 0.2836; 0.0357 0.3121 0.2720; 0.1010 0.8268 0.2676; 0.9086 0.5774 0.2645; 0.5115 0.4049 0.2440; 0.3983 0.1260 0.2422", "Ge": "0.9907 0.5005 0.7298", "Zr": "0.3373 0.7764 0.7027; 0.2658 0.2666 0.6979; 0.7231 0.2400 0.6165; 0.7045 0.7358 0.6096; 0.2513 0.2719 0.5339; 0.2465 0.7713 0.5303; 0.7143 0.2357 0.4501; 0.7231 0.7393 0.4485; 0.2364 0.2710 0.3701; 0.2744 0.7745 0.3651; 0.7835 0.7411 0.2905; 0.6816 0.2389 0.2845", "Hf": "0.7265 0.0104 0.6958; 0.2658 0.4914 0.6188; 0.2568 0.9854 0.6153; 0.7149 0.5182 0.5324; 0.7172 0.0226 0.5323; 0.2470 0.4890 0.4508; 0.2528 0.9872 0.4489; 0.6975 0.5177 0.3674; 0.7127 0.0287 0.3647; 0.2118 0.0008 0.2882; 0.2144 0.4744 0.2870"}}, "notes_on_the_results": {"doubts": ["With the host's own atoms put back, the film with the dopants in the top layer relaxes in PET-MAD to 0.60 eV over the undoped film, so its values probably include a lasting rearrangement of the host or its protons."]}, "run_times": ["a crystal's r²SCAN+rVV10 relaxation in VASP, with steps from PET-MAD, 2 runs (12 atoms): 219 to 473 s each on 16 vCPUs (AMD EPYC).", "a search of the faces with the learned potential PET-MAD, 4 runs (36 to 78 atoms): 232 to 714 s each on 16 vCPUs (AMD EPYC).", "a film's r²SCAN+rVV10 relaxation in VASP, with steps from PET-MAD, 12 runs (78 atoms): 873 to 2,343 s each on 16 vCPUs (AMD EPYC, Intel Xeon).", "a search of the dopants' sites with the learned potential PET-MAD, 10 runs (78 atoms): 134 to 730 s each on 32 vCPUs (AMD EPYC, Intel Xeon).", "a search of the dopants' sites with the learned potential PET-MAD, 8 runs (78 atoms): 36 to 106 s each on 8 vCPUs (AMD EPYC, Intel Xeon).", "a film's single points in VASP, in r²SCAN+rVV10, r²SCAN, PBEsol and the LDA, with Bader's charges by critic2, 4 runs (78 atoms): 1,834 to 3,446 s each on 16 vCPUs (AMD EPYC, Intel Xeon).", "a film's r²SCAN+rVV10 single point in VASP, as a triplet, 4 runs (78 atoms): 2,465 to 4,139 s each on 16 vCPUs (AMD EPYC, Intel Xeon).", "a film's one-shot HSE06 single point in VASP, after one in r²SCAN+rVV10, 4 runs (78 atoms): 653 to 1,167 s each on 32 vCPUs (AMD EPYC, Intel Xeon).", "a crystal's single points in VASP, in r²SCAN+rVV10, r²SCAN, PBEsol and the LDA, with Bader's charges by critic2, 2 runs (6 to 24 atoms): 253 to 470 s each on 8 vCPUs (AMD EPYC).", "a crystal's one-shot HSE06 single point in VASP, after one in r²SCAN+rVV10 (24 atoms): 182 s on 16 vCPUs (AMD EPYC).", "a crystal's r²SCAN+rVV10 relaxation in VASP, with steps from PET-MAD (6 atoms): 334 s on 8 vCPUs (AMD EPYC).", "a crystal's one-shot HSE06 single point in VASP, after one in r²SCAN+rVV10, 2 runs (6 to 12 atoms): 135 to 269 s each on 8 vCPUs (AMD EPYC).", "a crystal's single points in VASP, in r²SCAN+rVV10, r²SCAN, PBEsol and the LDA, with Bader's charges by critic2 (12 atoms): 176 s on 16 vCPUs (AMD EPYC)."]}